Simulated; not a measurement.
{"formula": "TlInNpBr6", "space_group": "P4_2nm", "property": "altermagnetism and spin splitting", "method": {"name": "r²SCAN+U (U = 1 eV on Np)", "program": "dft", "known_error": "Its classing of a given order agreed with a second analysis for all 137 antiferromagnets in our tests, so it is as sure as the calculated order and structure."}, "notes": ["The values leave out spin–orbit coupling.", "The remaining notes are on the crystal's structure and ground state.", "The moments on neptunium are the spins alone, without the orbital moment, which opposes the spin and is usually as large or larger. The real moments on neptunium, and their order, may be quite different, or they may vanish.", "r²SCAN+U can choose the wrong magnetic order, or give one to a crystal that really has none."], "values": {"is_altermagnet": false, "largest_spin_moment_within_a_sphere_μB": 3.01, "best_other_order_less_best_altermagnet_meV_per_magnetic_atom": -0.5}, "structure": {"cell": {"a": 7.359, "c": 13.778}, "sites": [["Tl", "2a", 0, 0, 0], ["In", "2a", 0, 0, 0.3305], ["Np", "2a", 0, 0, 0.6642], ["Br", "4c", 0.182, 0.182, 0.5154], ["Br", "4c", 0.1867, 0.1867, 0.8089], ["Br", "4c", 0.2342, 0.2342, 0.1659]], "relaxed_in": "r²SCAN+U (U = 1 eV on Np)", "starting_structure": "a calculated one from the Alexandria database"}, "ground_state": {"method": "r²SCAN+U", "program": "dft", "energy_above_hull_meV_per_atom": 134, "magnetic_order": "antiferromagnetic"}, "notes_on_the_results": {"notes": ["In the calculated order, spins are opposed in all of the Np–Np pairs at 7.36 Å and in half at 8.63 Å. The real crystal's pattern can be another.", "It isn't an altermagnet, since a translation takes one spin's atoms to the other's, which makes the two spins' bands the same at every k-point. Of the orders that were searched, the best altermagnet lies 0.5 meV per Np higher. That compares the best order of each sort on the structure and k-points of the search's rougher runs, and so leaves out what each gains by relaxing.", "The remaining notes are on the crystal's structure and ground state.", "The spins lie 7.4 Å or more apart and hardly couple, so they would be paramagnetic at all but the lowest temperatures."]}}